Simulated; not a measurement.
{"formula": "Fe(NH3)2PO4", "space_group": "Pnma", "property": "altermagnetism and spin splitting", "method": {"name": "r²SCAN+U (U = 2.5 eV on Fe)", "program": "dft", "known_error": "Its classing of a given order agreed with a second analysis for all 137 antiferromagnets in our tests, so it is as sure as the calculated order and structure."}, "notes": ["In the calculated order, spins are opposed in half of the Fe–Fe pairs at 4.73 Å and in half at 5.30 Å. The real crystal's pattern can be another.", "The remaining notes are on the crystal's structure and ground state.", "In our tests on oxides, the gap in r²SCAN with a U missed measured ones by 0.5 eV on average, and was about as often too wide as too narrow.", "r²SCAN+U can choose the wrong magnetic order, or give one to a crystal that really has none."], "structure": {"cell": {"a": 10.237, "b": 6.389, "c": 7.533}, "sites": [["Fe", "4c", 0.1561, 0.25, 0.0917], ["P", "4c", 0.3395, 0.25, 0.4597], ["O", "4c", 0.2173, 0.25, 0.3414], ["O", "4c", 0.4638, 0.25, 0.3425], ["O", "8d", 0.1619, 0.5592, 0.0842], ["N", "4c", 0.0993, 0.25, 0.814], ["N", "4c", 0.3517, 0.25, 0.9853], ["H", "4c", 0.1763, 0.25, 0.729], ["H", "4c", 0.4172, 0.25, 0.0875], ["H", "8d", 0.0437, 0.1211, 0.7908], ["H", "8d", 0.1353, 0.6212, 0.4081]], "relaxed_in": "r²SCAN+U (U = 2.5 eV on Fe)", "starting_structure": "a calculated one from the Materials Project"}, "values": {"is_altermagnet": false, "largest_spin_moment_within_a_sphere_μB": 4.02, "best_other_order_less_best_altermagnet_meV_per_magnetic_atom": -9.5}, "ground_state": {"method": "r²SCAN+U", "program": "dft", "energy_above_hull_meV_per_atom": 0, "magnetic_order": "antiferromagnetic"}, "notes_on_the_results": {"notes": ["It isn't an altermagnet, since a translation takes one spin's atoms to the other's, which makes the two spins' bands the same at every k-point. Of the orders that were searched, the best altermagnet lies 9.5 meV per Fe higher. That compares the best order of each sort on the structure and k-points of the search's rougher runs, and so leaves out what each gains by relaxing."]}}